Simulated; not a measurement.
{"formula": "Nb5Si4", "space_group": "P6_3/mcm", "property": "orbital make-up of the electronic states", "method": {"name": "r²SCAN, with Löwdin's projections of the states", "program": "our DFT code", "known_error": "In our tests on 61 crystals, our DFT code and VASP agreed within 0.05 eV on a centre and 1 point on a share nine times in ten, but another choice of orbitals often changes a share by 10 to 60% of itself, and typically moves a centre by 0.1 eV, or by 0.3 for an early metal's d and 0.7 for a metal's p."}, "notes": ["Our DFT code projects the states on free atoms' orbitals, made orthogonal by Löwdin's method, and our own script averages over energy, so counts and shares are approximate.", "A shell's centre is the mean energy of the middle 80% of its filled states, over all its element's atoms, and its marks are the means around their 10% and 90% points. Its count includes its share of the bonds, so a formally empty shell has one too.", "Energies are from the Fermi level, and states are counted down to −17 eV. A shell may have gaps between its marks, so its centre is a mean and needn't be a level. Weight in a distant band can pull a mark far out, and the centre too.", "Densities of states are of both spins, and are converged to about 5%, except beside narrow peaks and in dips. Those at the Fermi level are averaged over about 0.1 eV, so beside a steep edge they take in its tail.", "The rest of the states lies in shells that aren't named, such as most elements' outer s, or in no orbital, as between the atoms. Most metals' empty p shells aren't projected on, so their neighbours' counts and shares take in part of that weight."], "structure": {"cell": {"a": 7.824, "c": 5.32}, "sites": [["Nb", "4d", "1/3", "2/3", 0], ["Nb", "6g", 0.271, 0, 0.25], ["Si", "2b", 0, 0, 0], ["Si", "6g", 0.6027, 0, 0.25]], "relaxed_in": "r²SCAN", "starting_structure": "a calculated one from the Open Quantum Materials Database"}, "values": {"filled_shells": {"Nb 4d": {"electrons_per_atom": 4.4, "centre_eV": -2.99, "lower_mark_eV": -6.7, "upper_mark_eV": -0.8}, "Si 3p": {"electrons_per_atom": 2.7, "centre_eV": -3.95, "lower_mark_eV": -6.7, "upper_mark_eV": -1.9}}, "states_at_the_fermi_level_per_eV_per_atom": 0.44, "mean_states_per_eV_per_atom_in_ranges_from_the_fermi_level": {"−1.5 to 0 eV": 0.37, "−0.3 to 0 eV": 0.4, "0 to 0.3 eV": 0.59, "0 to 1.5 eV": 0.7}, "shares_at_the_fermi_level_percent": {"Nb 4d": 84, "Si 3p": 11, "the rest": 5}, "states_at_the_fermi_level_per_eV_per_atom_of_its_element": {"Nb 4d": 0.67, "Si 3p": 0.11}}, "ground_state": {"method": "r²SCAN", "program": "our DFT code", "energy_above_hull_meV_per_atom": 70, "magnetic_order": "none"}, "notes_on_the_results": {"notes": ["Within 1.5 eV of the Fermi level the density of states, per eV and atom and averaged over about 0.1 eV, is highest (0.78) at +0.60 eV. Within 1.5 eV of the Fermi level it is lowest (0.28) at −0.35 eV."]}, "run_times": {"this_property": ["Our DFT code, r²SCAN single point with density of states (18 atoms, 252 k-points, 1,300-point k-mesh for the density of states): 26 s on 16 vCPUs (AMD EPYC)."]}}